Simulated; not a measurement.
{"formula": "SrAu2Al4", "space_group": "Pnma", "property": "Mössbauer parameters", "of": {"nucleus": "197Au"}, "method": {"name": "r²SCAN", "program": "dft", "known_error": "Those of linear gold(I) were 11 to 38% too small, and those of square-planar gold(III) up to 1.9 mm/s off, most of all where the measured one is near zero."}, "notes": ["Spin–orbit coupling is left out, which can move the gradients at and beside Au. In our tests it moved some heavy elements' by next to nothing, and Bi's in Bi₂Se₃ by over half.", "The line was fitted to shifts from −1.47 to +2.45 mm/s, so one outside that range may be further off."], "caution": "Some of these results are doubtful; see the notes after them.", "values": {"sites": {"Au1": {"isomer_shift_mm_per_s": null, "quadrupole_splitting_mm_per_s": -0.29, "Vzz_1e21_V_per_m2": -2.73, "asymmetry": 0.09, "Vzz_axis": "at 25° to its shortest bond (to Al)"}, "Au2": {"isomer_shift_mm_per_s": null, "quadrupole_splitting_mm_per_s": 1.98, "Vzz_1e21_V_per_m2": 18.1, "asymmetry": 0.43, "Vzz_axis": "at 86° to its shortest bond (to Al)"}}}, "structure": {"cell": {"a": 17.598, "b": 4.28, "c": 7.422}, "sites": [["Sr", "4c", 0.1143, 0.25, 0.01], ["Au", "4c", 0.2371, 0.25, 0.535], ["Au", "4c", 0.4606, 0.25, 0.8224], ["Al", "4c", 0.0948, 0.25, 0.4954], ["Al", "4c", 0.3016, 0.25, 0.2209], ["Al", "4c", 0.3087, 0.25, 0.8395], ["Al", "4c", 0.4576, 0.25, 0.2083]], "relaxed_in": "r²SCAN", "starting_structure": "a calculated one from the Alexandria database"}, "ground_state": {"method": "r²SCAN", "program": "dft", "energy_above_hull_meV_per_atom": 9, "magnetic_order": "none"}, "notes_on_the_results": {"notes": ["The parameters are for atoms at rest. Velocities are for the γ ray of 77.3 keV. The splitting has the sign of eQVzz, for the ground level's tabulated quadrupole moment Q of +547 mb (Stone, IAEA, INDC(NDS)-0833, 2021). A site's number counts its element's sites in the structure's order.", "At Au1 the isomer shift comes out as +5.07 mm/s.", "At Au1, a coarser mesh of k-points changes the quadrupole splitting by 0.06 mm/s.", "At Au2 the isomer shift comes out as +5.15 mm/s.", "By Löwdin's projections in the DFT code, Au1's d orbitals hold 9.51 electrons, and dxy + dx²−y² − (dxz + dyz)/2 − dz² is 0.00, with z along the axis of Vzz; Au2's d orbitals hold 9.53 electrons, and dxy + dx²−y² − (dxz + dyz)/2 − dz² is −0.07, with z along the axis of Vzz. These counts move charge from anions to cations, so they compare only between sites with like neighbours, and to about 0.03 electron. A positive imbalance makes Vzz more positive, but uneven p orbitals, which aren't counted, often outweigh it.", "The isomer shift is against a source in Pt, from the density at the nucleus by a straight line that is fitted to the measured shifts of 12 sites. It misses those by nearly a fifth of their range, so the shift isn't given as a value."]}, "run_times": {"this_property": ["r²SCAN single point with electric field gradients (28 atoms, 180 k-points): 2.0 min on 4 vCPUs (Intel Xeon).", "r²SCAN single point with electric field gradients on a coarser k-mesh as a check (28 atoms, 100 k-points): 35 s on 4 vCPUs (Intel Xeon).", "r²SCAN single point (28 atoms, 160 k-points): 42 s on 16 vCPUs (Intel Xeon).", "Together these used 22 vCPU-minutes."]}}